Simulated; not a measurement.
{"formula": "Pd8Zn2Se", "space_group": "Immm", "property": "electric field gradients and quadrupole couplings", "method": {"name": "r²SCAN", "program": "dft", "known_error": "In our tests on 74 crystals, 83 quadrupole couplings of various elements lay typically 10% from the measured ones, and within 25% four times in five, though small ones can be far off."}, "notes": ["The gradients are for atoms at rest. Vzz is the tensor's principal value of largest size. A coupling is the size of eQVzz/h, for the isotope's tabulated quadrupole moment Q (Stone, IAEA, INDC(NDS)-0833, 2021). A site's number counts its element's sites in the structure's order."], "caution": "Some of these results are doubtful; see the notes after them.", "structure": {"cell": {"a": 4.444, "b": 5.654, "c": 13.371}, "sites": [["Pd", "4g", 0, 0.2594, 0], ["Pd", "4i", 0, 0, 0.1835], ["Pd", "8l", 0, 0.2395, 0.356], ["Zn", "4j", 0.5, 0, 0.3165], ["Se", "2b", 0, 0.5, 0.5]], "relaxed_in": "r²SCAN", "starting_structure": "a calculated one from the Alexandria database"}, "values": {"sites": {"Pd1": {"Vzz_1e21_V_per_m2": null}, "Pd2": {"Vzz_1e21_V_per_m2": null}, "Pd3": {"Vzz_1e21_V_per_m2": null}, "Zn": {"Vzz_1e21_V_per_m2": -0.86, "asymmetry": 0.44, "Vzz_axis": "along a", "isotope": "67Zn", "quadrupole_coupling_size_MHz": 2.55, "highest_NQR_line_MHz": 0.738}, "Se": {"Vzz_1e21_V_per_m2": -5.38, "asymmetry": 0.91}}}, "ground_state": {"method": "r²SCAN", "program": "dft", "energy_above_hull_meV_per_atom": 55, "magnetic_order": "none"}, "notes_on_the_results": {"notes": ["In 10²¹ V/m², Vzz comes out as +2.9 (asymmetry 0.71) at Pd1, +2.87 (asymmetry 0.33) at Pd2 and +3.06 (asymmetry 0.18) at Pd3. That isn't given as a value, since it's what is left of large parts that cancel, on which our codes have disagreed.", "At Se, a coarser mesh of k-points may change the gradient by up to a quarter, or by 0.04 × 10²¹ V/m² where it is small.", "Where the asymmetry is near 1, Vzz's sign and axis say little.", "The remaining notes are on the crystal's structure and ground state.", "Another structure of this formula, one from OQMD in space group P4/mmm, lies 30 meV per atom below the crystal."]}, "run_times": {"this_property": ["r²SCAN single point with electric field gradients (11 atoms, 1,125 k-points): 14 s on 16 vCPUs (AMD EPYC).", "r²SCAN single point with electric field gradients (11 atoms, 540 k-points): 62 s on 4 vCPUs (Intel Xeon).", "Together these used 7.9 vCPU-minutes."]}}